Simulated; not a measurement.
{"formula": "As2Se3", "space_group": "P-1", "property": "point defect", "of": {"defect": "interstitial H"}, "method": {"name": "r²SCAN+rVV10 supercell at one k-point, searched from several starting structures in PBEsol, corrected for its size, and set against HSE06's band edges", "program": "VASP 6.6.1, with our DFT code for the band edges and the permittivity, and pydefect 0.10.1 for the correction", "known_error": "Hydrogen's levels were 0.07 eV from measured ones on average in eight semiconductors; formation energies were 0.5 eV off for Schottky and Frenkel pairs, nearly all in halides, and a like calculation of neutral oxygen vacancies was 0.8 eV off."}, "notes": ["Charges from +1 to −1 were calculated, in a supercell of 60 atoms whose images lie 11.0 Å apart. There, at one mean-value k-point, away from Γ, VASP relaxed twelve defect structures with PBEsol, and then, with r²SCAN+rVV10, the best at each charge that the defect held. A relaxation stops, often at its first step in the second functional, once it is predicted to gain under 4 meV more in the first or 8 meV in the second, and that gain is counted. One that runs out of steps may have up to 50 meV left. The size correction (after Kumagai and Oba) uses a static permittivity of 7.2 to 10.2 by axis.", "H₂ is taken as no richer than at 1000 K and 1 bar, and all else is at 0 K.", "Only its likeliest places were calculated, so a lower one may have been missed. Only the nearest neighbours are listed, so longer bonds may be left out.", "The remaining notes are on the crystal's structure and ground state.", "The gap in r²SCAN+rVV10 is typically 20 to 30% too narrow, by our tests."], "structure": {"cell": {"a": 6.063, "b": 9.103, "c": 10.547, "alpha": 102.12, "beta": 102.63, "gamma": 89.73}, "sites": [["As", "2i", 0.0573, 0.1292, 0.1643], ["As", "2i", 0.1786, 0.8173, 0.3373], ["As", "2i", 0.3925, 0.6878, 0.6667], ["As", "2i", 0.3942, 0.3701, 0.8275], ["Se", "2i", 0.0545, 0.2848, 0.8804], ["Se", "2i", 0.0854, 0.0779, 0.3829], ["Se", "2i", 0.2316, 0.3792, 0.2438], ["Se", "2i", 0.2604, 0.4275, 0.6104], ["Se", "2i", 0.3219, 0.7824, 0.8853], ["Se", "2i", 0.4955, 0.881, 0.2551]], "relaxed_in": "r²SCAN+rVV10", "starting_structure": "a guess, made by putting other elements into another crystal's structure, and relaxing or resizing it with learned potentials"}, "values": {"host_band_gap_eV": 1.9, "stable_charges": [1, -1], "transition_levels": [{"charges": "+1/-1", "above_valence_band_eV": 0.95, "below_conduction_band_eV": 0.95}], "formation_energy_with_fermi_level_at_valence_band_top_eV": {"+1": 0.72, "0": 1.86, "-1": 2.62}, "formation_energy_with_fermi_level_in_mid_gap_eV": 1.67, "growth_for_these_energies": {"favours_the_defect": "most", "chemical_potentials_from_elements_at_0_K_eV": {"H": -0.71}, "in_equilibrium_with": ["H₂ gas at 1000 K and 1 bar"]}, "capture_of_a_carrier": {"charge_before": 0, "captures": "electron", "zero_phonon_line_eV": 1.14, "relaxation_energy_eV": 1.07, "mean_phonon_energy_meV": null, "huang_rhys_factor": null, "classical_barrier_to_nonradiative_capture_eV": null, "emission_peak_if_radiative_eV": null, "emission_width_at_300_K_eV": null}}, "ground_state": {"method": "r²SCAN+rVV10", "program": "our DFT code", "energy_above_hull_meV_per_atom": 21, "magnetic_order": "none"}, "notes_on_the_results": {"notes": ["Aligned by the mean electrostatic potential, HSE06's valence-band top lies 0.22 eV below r²SCAN+rVV10's, and its conduction-band bottom 0.27 eV above r²SCAN+rVV10's, whose gap is 1.41 eV with the supercell's settings. Unless it is said below, a deep level stays put while those edges move, so its depth changes by that edge's shift.", "The level (+1/−1) takes more than one electron at once (negative U), and there the charge 0 lies 0.19 eV higher.", "At a charge of +1, it has 1 Se at 1.52 Å. At a charge of −1, it has 1 As at 1.52 Å, and one Se atom has moved 1.3 Å off its site.", "At a charge of 0 the defect can capture an electron from the conduction-band bottom, which frees 1.14 eV. The atoms then rearrange, by 19.3 amu^½ Å in mass-weighted distance, and give 1.07 eV to phonons, so the emission peaks at 0.06 eV. Of that relaxation, 0.05 eV is the correction for the cell's size, mostly for the ions' polarisation beyond it. The motion and its forces are only those within the cell. An atom moves by 1.5 Å or more, so that distance is too long if a like site lies nearer. By the forces that set off that motion, the phonons' mean energy is 12 meV, and so the Huang–Rhys factor is 88. That makes the band 0.27 eV wide at half its height in the cold, and 0.56 eV at 300 K. The two states' parabolas cross 0.00 eV up, which is the classical barrier to capture without light. Any error in HSE06's gap passes into these energies. This capture is at the level (0/−1), 0.77 eV above the valence-band top and 1.14 eV below the conduction-band bottom. That isn't among the levels above, since the state at a charge of 0 misses being stable by 0.19 eV where it comes nearest. In that state, with one unpaired electron and 58% of the atoms' spin on one As, it has 1 Se at 1.49 Å. One pair of parabolas doesn't describe so long a move, so the phonons' energy, the Huang–Rhys factor and the barrier can't be trusted. By these energies so much of what the capture frees goes to phonons that it would hardly give light, so its peak and width are only for information. In our tests in GaN, this method's emission peaks were 0.15 to 0.9 eV too low.", "The remaining notes are on the crystal's structure and ground state.", "The crystal lies 21 meV per atom above another structure of this formula, a measured one (COD 9011471) in space group P2_1/c."]}, "run_times": {"this_property": ["Our DFT code, r²SCAN single point (20 atoms, 24 k-points): 25 s on 4 vCPUs (AMD EPYC).", "Our DFT code, r²SCAN single point (20 atoms, 72 k-points): 20 s on 16 vCPUs (AMD EPYC).", "Our DFT code, r²SCAN single point with band energies, 3 runs (20 atoms, 24 k-points): from 15 s (bands at 15 k-points) to 26 s (bands at 84 k-points) on 16 vCPUs (AMD EPYC), summing to 61 s.", "Our DFT code, HSE06 single point with band energies (20 atoms, 30 k-points, bands at 4 k-points): 6.8 min on 32 vCPUs (Intel Xeon).", "Our DFT code, r²SCAN single point with band energies (20 atoms, 45 k-points, bands at 4 k-points): 17 s on 16 vCPUs (Intel Xeon).", "Our DFT code, r²SCAN DFPT Γ-point phonons, permittivity and Born charges with their ground state (20 atoms, 36 k-points, further k-points of its own for the field's response): 4.5 min on 16 vCPUs (Intel Xeon).", "pydefect, finite-size charge corrections, 14 runs: 2 to 3 s each on 4 vCPUs (AMD EPYC), summing to 34 s.", "Its runs, timed or not, include those on the perfect crystal, and any on an element, but not those behind its hull of competing phases."]}}